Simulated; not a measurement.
{"formula": "RbBiTi2O6", "space_group": "C2/c", "property": "relaxed structure and formation energy", "method": {"name": "r²SCAN", "program": "dft", "known_error": "On oxides and halides in our tests, it missed measured formation enthalpies by 0.07 eV per atom and volumes by 1% on average. Its competing phases and elements may have used any of our builds. Put on one zero, their energies agreed within 0.13 meV per atom in nine of ten, but about one magnetic run in fifty ended in another state."}, "notes": ["The values with spin–orbit coupling rest on a further run, with no atom moved. All the others leave it out. In our tests on four compounds of Pb, formation energies lay 0.12 eV per atom below measured enthalpies on average without the coupling, and 0.03 below with it.", "The hull is built from a list of measured and predicted phases of these elements, in the same method. Most of those were relaxed by a learned potential and then loosely by DFT, which in a few left the potential's cell as it was.", "In our tests the cohesive energies of 22 transition metals missed by 0.4 eV per atom on average, and a compound carries its elements' errors in proportion.", "Without spin–orbit coupling, which lowers free atoms of Tl, Pb, Bi and Po, the cohesive energy is too high.", "A label such as O1 counts that element's sites, in the structure's order.", "Our list of phases has no other structure of this formula, so none was compared.", "With spin–orbit coupling a gap in r²SCAN is usually too narrow, so it needn't be nearer the real one than the gap without."], "structure": {"cell": {"a": 11.294, "b": 10.585, "c": 6.157, "beta": 106.05}, "sites": [["Rb", "4e", 0, 0.0896, 0.25], ["Bi", "4e", 0, 0.6936, 0.25], ["Ti", "8f", 0.229, 0.4045, 0.2278], ["O", "8f", 0.1141, 0.2924, 0.1211], ["O", "8f", 0.1166, 0.1637, 0.6923], ["O", "8f", 0.2142, 0.4854, 0.4893]], "relaxed_in": "r²SCAN", "before_relaxation": {"source": "a calculated one from the Alexandria database", "space_group": "C2/c", "cell": {"a": 11.471, "b": 10.875, "c": 6.307, "beta": 107.3}, "sites": [["Rb", "4e", 0, 0.0952, 0.25], ["Bi", "4e", 0, 0.7036, 0.25], ["Ti", "8f", 0.2265, 0.4086, 0.2122], ["O", "8f", 0.1151, 0.2927, 0.1204], ["O", "8f", 0.1177, 0.1548, 0.6962], ["O", "8f", 0.208, 0.495, 0.4602]]}}, "values": {"formation_energy_eV_per_atom": -2.58, "energy_above_hull_meV_per_atom": 74, "cohesive_energy_eV_per_atom": 5.52, "band_gap_eV": 3.98, "gap_is_direct": true, "least_direct_gap_eV": 3.98, "density_g_per_cm3": 4.57, "volume_Å3_per_atom": 17.68, "magnetic_order": "none", "formation_energy_with_spin_orbit_eV_per_atom": -2.535, "band_gap_with_spin_orbit_eV": 3.87, "least_direct_gap_with_spin_orbit_eV": 3.87, "dimensions_of_bonding": 3, "is_polar": false, "nearest_neighbours_Å": {"Ti–O": 1.75, "Bi–O": 2.1, "Rb–O": 2.73}, "neighbours": {"Rb": "8 O at 2.73 to 3.28 Å", "Bi": "4 O (2 at 2.10 and 2 at 2.30 Å) [BiO₄, all to one side, with angles of 85, 88, 89 and 173°]", "Ti": "4 O at 1.75 to 1.87 Å [TiO₄ tetrahedron, angles 104 to 114°]", "O1": "1 Ti at 1.75 Å, 1 Bi at 2.30 Å (Ti–O–Bi 119°) and 1 Rb at 2.73 Å", "O2": "1 Ti at 1.82 Å, 1 Bi at 2.10 Å (Ti–O–Bi 147°) and 2 Rb at 2.79 and 3.05 Å", "O3": "2 Ti at 1.85 and 1.87 Å (164° apart) and 1 Rb at 3.28 Å"}, "shortest_distances_of_other_pairs_Å": {"Bi–Ti": 3.49, "Rb–Ti": 3.6, "Rb–Rb": 3.62, "Ti–Ti": 3.68, "Rb–Bi": 3.84}, "lowest_mixture_of_other_formulas": [{"formula": "Rb2Ti4O9", "space_group": "C2/m", "share_of_atoms": 0.688, "formation_energy_eV_per_atom": -3.107, "structure_is_from": "Alexandria"}, {"formula": "Bi12TiO20", "space_group": "I23", "share_of_atoms": 0.275, "formation_energy_eV_per_atom": -1.485, "structure_is_from": "the Materials Project"}, {"formula": "Rb2Ti2O5", "space_group": "C2/m", "share_of_atoms": 0.037, "formation_energy_eV_per_atom": -2.904, "structure_is_by_analogy": true}], "energy_above_that_mixture_meV_per_atom": 74}, "notes_on_the_results": {"notes": ["DFT reaches this structure both by itself and after a learned potential has taken the relaxation's first steps. No distortion of lower symmetry was looked for, except any that an order of spins or orbitals brings, so the crystal may be unstable against one.", "Through its 4 O, Bi shares corners with 4 Ti. Through its 4 O, Ti shares corners with 2 Bi and 2 Ti (Ti–O–Ti 164°). That count leaves out Rb.", "The formation energy is relative to bcc Rb, rhombohedral Bi, ω-Ti (lower in r²SCAN than its usual form) and O₂ molecules.", "No moments survive from a start with parallel spins.", "The band gap is direct, at the zone-boundary point k = (1, 0, 0). The valence bands are as high at a point near k = (0.52, 0.04, −0.54), to within 0.01 eV. Here k is in the reciprocal axes of the conventional cell.", "Without spin–orbit coupling, a wide gap in r²SCAN of an oxide of Bi is typically within about 10% of the measured edge of absorption."]}, "run_times": {"relaxation_and_ground_state": ["The learned potential PET-MAD, first guess at the structure, which DFT may not use (20 atoms): 11 s on 4 vCPUs (Intel Xeon).", "r²SCAN single point, 3 runs (20 atoms): from 16 s (24 k-points) to 41 s (30 k-points, spin-polarised) on 4 vCPUs (Intel Xeon), summing to 89 s.", "r²SCAN single point (20 atoms, 120 k-points): 13 s on 16 vCPUs (Intel Xeon).", "r²SCAN relaxation, 2 runs (20 atoms): 10 s (18 k-points, 7 steps) and 14 s (30 k-points, 8 steps) on 16 vCPUs (Intel Xeon).", "r²SCAN single point with band energies (20 atoms, 30 k-points, bands at 80 k-points): 6 s on 16 vCPUs (AMD EPYC).", "r²SCAN single point with band energies, 2 runs (20 atoms, 30 k-points): 27 s (bands at 20 k-points) and 32 s (bands at 15 k-points) on 4 vCPUs (Intel Xeon).", "r²SCAN+SOC single point with band energies, 2 runs (20 atoms, 24 k-points): 8 s (bands at 11 k-points) and 24 s (with a search for the band edges over many further k-points) on 16 vCPUs.", "Together these used 31 vCPU-minutes."]}}